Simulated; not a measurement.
{"material": "amorphous SiO₂/largely crystalline HfO₂ with an oxide layer of 75% Dy and 25% Al", "family": "dipole layers between amorphous silica and largely crystalline hafnia", "design": {"dopant": "Dy", "codopant": "Al", "share": 25}, "added_cations_1e14_per_cm2": {"Al": 1.81, "Dy": 5.44}, "method": "Learned potentials made this structure. NEP89 quenched the two films, and PET-MAD relaxed them, and then, with every mass set to 25 u, melted the middle of the stack at 5000 K, held it at 3200 K for 4.5 ps, cooled it to 1400 K in 9 ps and then to 100 K, and relaxed it. r²SCAN in our DFT code at 500 eV (PAW, Γ point, dipole correction) then relaxed it for up to 12 steps, towards 0.12 eV/Å. Atoms tagged 0 stayed where the potentials put them, and those tagged 2 moved as one body. The undoped stacks' and crystalline oxides' values were calculated beforehand in our DFT code, with the same PAW files. A threshold shift is the vacuum step of a blank, which is the same stack with a layer of HfO₂, less this stack's. The learned potential is poor for open 4f shells, so it melted Y in place of Dy, and only the DFT relaxation tells the two apart. There Dy is trivalent, with its 4f electrons held in the core, so their levels are left out of the gap.", "check_against_measurements": "This method missed its check: for six elements, differences between mean shifts were 0.32 V off, where 0.25 was allowed and predicting no change gives 0.44. That supports a large change's direction, and not its size. The other quantities are unchecked. Measured with Al alone, in other stacks: +40 mV for each 10¹⁴/cm² (Suarez-Segovia et al., IEEE Electron Device Letters), and +0.12 V for 0.56 nm of its oxide (Zheng et al., IEEE Transactions on Electron Devices, 2022). Measured with Dy alone, in other stacks: about −0.25 V from a 1 nm cap, of which an unknown share reached the interface (Van Elshocht et al., Journal of Vacuum Science and Technology B 27, 209, 2009).", "limits": "There is no silicon channel, gate metal or fixed charge, and the layer was put at the interface by hand. The potentials have no explicit long-range electrostatics. PET-MAD's energies favour large dipoles more than r²SCAN's do, so it probably exaggerates differences between layers. The slab's free faces can set its gap. The melt's height is fixed by an assumed volume for each oxide, which the added thickness mostly repeats.", "note": "This is one small glass. Its step scatters from glass to glass by 0.6 to 1.2 V, depending on the layer, so only the mean of many is a prediction. A state's shares are as our DFT code divides it among the atoms, and another division would give other shares.", "caution": "Some of these results are doubtful; see the notes after them.", "zero_of_the_shifts": "The blank only adds HfO₂ to HfO₂, which should shift nothing, yet its vacuum step lies 0.26 ± 0.05 V from that of the stack with no layer, for an unknown cause. So the zero of these shifts is unsure by about that much, and those from the blank were mostly more negative than the measured ones.", "threshold_shift_of_all_cells_V": {"mean": -0.287, "standard_error": 0.082, "cells": 128, "mean_from_the_stack_with_no_layer": -0.023}, "r2SCAN": {"vacuum_step_hafnia_less_silica_eV": -1.272, "slab_gap_eV": 4.022, "highest_filled_state_shares": {"Si": 0.02, "O": 0.96, "Hf": 0.01, "Dy": 0.01, "Al": 0.0}, "lowest_empty_state_shares": {"Si": 0.0, "O": 0.39, "Hf": 0.61, "Dy": 0.0, "Al": 0.0}, "threshold_shift_V": 0.651, "largest_force_left_eV_per_angstrom": 0.108, "dopants": {"Al": {"effective_coordination_number": 4.65, "oxygen_bond_angstrom": 1.852, "share_of_its_oxygens_on_Si": 0.4, "share_of_its_oxygens_on_Hf": 0.6}, "Dy": {"effective_coordination_number": 4.91, "oxygen_bond_angstrom": 2.222, "share_of_its_oxygens_on_Si": 0.57, "share_of_its_oxygens_on_Hf": 0.5}}, "Si_O_Si_bridges": 37, "oxygens_on_one_Si": 22, "O_O_bonds": 0}, "structure_from_the_learned_potentials": {"cell_angstrom": [10.5, 10.5, 29.0], "elements": "Si O O Si Si O O O O Si O O O Si O Si O Si O O O O Si O Si Si Si Si O O Si O O O Si Si Si Si O O O O Si O O O Si O O O O O O O O Si O O O O O O O O O Si O Si O Si O Si O O O Hf O O Hf O Hf Hf Hf O O Hf Hf O Hf O O O Hf O Hf O O O O O Hf Hf O O Hf O Hf O O O O O O Hf Hf O O Hf O O O O O Hf O Hf O O O Hf O Hf O O O Hf Hf O O Hf O O O O O Dy O Dy O O Al Dy Dy O O O O O Dy O Dy Al O O", "tags": "01111010111010101101110001110011001101001000010100111111110111100010000121221121212121122221121111212221221111211112212212112222221221121211212111111111111111111111", "positions_angstrom": [[6.169, 8.598, 8.45], [9.032, 9.167, 12.155], [9.535, 3.019, 9.916], [9.882, 9.923, 10.884], [7.351, 5.938, 11.596], [3.147, 6.063, 6.691], [3.3, 7.682, 10.91], [7.966, 6.501, 5.948], [5.515, 8.21, 9.838], [8.225, 2.946, 16.664], [7.182, 8.541, 17.95], [3.481, 0.656, 8.111], [5.784, 6.316, 11.49], [1.668, 5.991, 7.381], [4.969, 8.711, 12.451], [1.436, 3.488, 6.082], [9.139, 1.671, 17.088], [8.403, 1.605, 13.968], [7.749, 8.847, 8.642], [0.083, 3.235, 14.632], [5.148, 1.325, 10.09], [10.041, 8.674, 9.835], [9.06, 3.06, 6.428], [9.16, 4.525, 7.072], [2.323, 1.757, 8.298], [8.945, 3.447, 11.39], [3.296, 4.483, 12.297], [2.16, 6.572, 10.453], [2.502, 4.258, 5.069], [5.231, 5.897, 5.291], [8.789, 7.83, 9.338], [7.644, 4.414, 11.145], [0.892, 1.212, 8.82], [1.892, 6.64, 8.861], [4.93, 7.682, 11.229], [4.31, 2.723, 16.665], [6.396, 6.218, 6.435], [3.159, 9.487, 15.576], [6.425, 4.864, 7.372], [9.197, 1.808, 7.461], [8.277, 6.965, 10.65], [5.918, 7.503, 7.291], [6.14, 3.351, 6.795], [2.119, 2.193, 6.746], [5.834, 2.175, 7.865], [2.978, 2.727, 9.443], [3.899, 4.96, 5.718], [4.769, 9.546, 15.942], [10.445, 3.09, 5.487], [4.702, 3.563, 6.046], [5.182, 4.124, 16.439], [3.082, 1.064, 11.554], [10.054, 4.391, 12.129], [8.588, 2.303, 12.488], [1.968, 3.792, 12.934], [3.871, 2.14, 10.735], [4.316, 3.359, 11.709], [9.192, 0.564, 9.937], [7.493, 2.953, 5.913], [3.876, 5.464, 13.408], [0.879, 6.952, 11.335], [0.748, 10.264, 11.561], [9.781, 0.729, 14.416], [9.209, 6.753, 8.279], [0.376, 6.528, 6.46], [5.028, 0.92, 8.529], [0.057, 8.342, 14.031], [9.854, 1.72, 8.943], [5.696, 10.062, 8.029], [9.309, 6.097, 6.83], [1.32, 4.409, 7.442], [0.513, 4.205, 13.473], [7.325, 10.23, 22.113], [7.473, 0.286, 13.764], [2.072, 2.494, 23.879], [5.576, 3.866, 22.404], [9.319, 6.393, 19.557], [1.113, 1.497, 18.06], [3.827, 6.449, 23.506], [5.593, 8.747, 20.182], [2.075, 3.864, 22.406], [5.385, 10.069, 17.933], [9.075, 9.116, 22.406], [4.077, 0.559, 19.099], [5.578, 5.304, 23.93], [0.359, 2.425, 19.693], [2.137, 10.218, 18.728], [7.324, 7.704, 21.922], [0.327, 6.451, 23.506], [0.322, 7.703, 21.922], [9.075, 7.745, 23.88], [5.596, 6.191, 20.071], [0.892, 7.004, 15.515], [5.577, 0.054, 23.929], [0.275, 7.733, 19.826], [3.726, 3.325, 18.214], [9.264, 1.173, 19.878], [8.917, 3.719, 20.088], [2.072, 7.744, 23.882], [4.06, 5.946, 18.144], [2.074, 9.115, 22.408], [7.327, 6.451, 23.506], [3.82, 7.703, 21.923], [8.815, 4.466, 16.8], [0.325, 1.201, 23.504], [0.325, 10.228, 22.116], [2.168, 4.894, 18.277], [5.582, 3.322, 20.165], [1.926, 1.115, 20.304], [1.893, 6.471, 19.449], [0.321, 2.452, 21.92], [2.974, 2.63, 15.816], [0.304, 4.157, 18.469], [7.487, 2.182, 19.812], [7.274, 7.463, 19.741], [9.075, 0.054, 23.93], [3.819, 2.452, 21.92], [5.638, 4.713, 18.56], [0.327, 4.98, 22.117], [2.076, 0.053, 23.93], [2.154, 8.831, 20.327], [5.573, 2.496, 23.875], [2.13, 3.702, 20.233], [3.909, 7.454, 19.74], [2.078, 5.303, 23.931], [3.826, 1.202, 23.504], [9.072, 2.496, 23.876], [3.826, 4.979, 22.116], [5.573, 7.745, 23.878], [9.076, 3.866, 22.404], [8.055, 6.317, 13.008], [7.326, 1.202, 23.503], [3.825, 10.228, 22.116], [6.899, 0.507, 18.934], [7.322, 5.808, 18.31], [5.575, 9.116, 22.405], [3.593, 2.239, 19.956], [7.321, 2.455, 21.919], [7.132, 3.102, 17.99], [9.866, 7.143, 12.549], [9.076, 5.304, 23.93], [8.932, 8.818, 20.249], [7.326, 4.981, 22.114], [0.372, 9.199, 18.474], [8.152, 8.644, 15.042], [1.021, 1.633, 15.798], [7.79, 2.628, 15.104], [7.856, 6.836, 16.286], [2.796, 5.19, 10.902], [3.758, 8.756, 18.25], [9.15, 9.62, 13.966], [2.662, 9.708, 12.203], [4.147, 5.915, 15.46], [0.38, 5.815, 13.936], [2.762, 7.891, 15.42], [9.996, 7.148, 16.781], [1.974, 5.517, 16.394], [2.832, 10.269, 14.228], [8.894, 10.184, 18.288], [5.172, 1.398, 16.919], [6.142, 9.03, 14.299], [9.121, 4.894, 18.599], [5.937, 7.042, 15.32], [2.194, 10.218, 16.649]]}, "structure_after_r2SCAN": {"cell_angstrom": [10.5, 10.5, 29.0], "elements": "Si O O Si Si O O O O Si O O O Si O Si O Si O O O O Si O Si Si Si Si O O Si O O O Si Si Si Si O O O O Si O O O Si O O O O O O O O Si O O O O O O O O O Si O Si O Si O Si O O O Hf O O Hf O Hf Hf Hf O O Hf Hf O Hf O O O Hf O Hf O O O O O Hf Hf O O Hf O Hf O O O O O O Hf Hf O O Hf O O O O O Hf O Hf O O O Hf O Hf O O O Hf Hf O O Hf O O O O O Dy O Dy O O Al Dy Dy O O O O O Dy O Dy Al O O", "tags": "01111010111010101101110001110011001101001000010100111111110111100010000121221121212121122221121111212221221111211112212212112222221221121211212111111111111111111111", "positions_angstrom": [[6.169, 8.598, 8.45], [8.897, 9.215, 12.082], [9.545, 3.056, 9.853], [9.8, 9.961, 10.866], [7.326, 5.955, 11.596], [3.147, 6.063, 6.691], [3.304, 7.646, 10.87], [7.966, 6.501, 5.948], [5.517, 8.195, 9.824], [8.067, 3.134, 16.474], [6.983, 8.736, 17.714], [3.481, 0.656, 8.111], [5.765, 6.328, 11.491], [1.668, 5.991, 7.381], [4.926, 8.764, 12.383], [1.436, 3.488, 6.082], [8.967, 1.891, 16.983], [8.345, 1.712, 13.854], [7.749, 8.847, 8.642], [-0.111, 3.356, 14.51], [5.14, 1.341, 10.089], [10.029, 8.697, 9.837], [9.06, 3.06, 6.428], [9.16, 4.525, 7.072], [2.323, 1.757, 8.298], [8.929, 3.522, 11.294], [3.205, 4.481, 12.256], [2.14, 6.564, 10.446], [2.502, 4.258, 5.069], [5.231, 5.897, 5.291], [8.789, 7.838, 9.331], [7.602, 4.454, 11.071], [0.892, 1.212, 8.82], [1.892, 6.64, 8.861], [4.916, 7.687, 11.211], [4.211, 2.877, 16.427], [6.396, 6.218, 6.435], [3.037, 9.598, 15.422], [6.425, 4.864, 7.372], [9.197, 1.808, 7.461], [8.281, 6.979, 10.657], [5.918, 7.503, 7.291], [6.14, 3.351, 6.795], [2.119, 2.193, 6.746], [5.834, 2.175, 7.865], [2.992, 2.762, 9.396], [3.899, 4.96, 5.718], [4.628, 9.689, 15.82], [10.445, 3.09, 5.487], [4.702, 3.563, 6.046], [5.074, 4.29, 16.22], [2.992, 1.041, 11.415], [10.012, 4.523, 12.004], [8.601, 2.369, 12.372], [1.865, 3.834, 12.913], [3.841, 2.146, 10.701], [4.237, 3.34, 11.728], [9.135, 0.586, 9.897], [7.493, 2.953, 5.913], [3.774, 5.554, 13.278], [0.904, 7.048, 11.341], [0.621, 10.334, 11.608], [9.694, 0.817, 14.336], [9.209, 6.753, 8.279], [0.376, 6.528, 6.46], [5.028, 0.92, 8.529], [-0.08, 8.424, 13.961], [9.854, 1.72, 8.943], [5.696, 10.062, 8.029], [9.309, 6.097, 6.83], [1.32, 4.409, 7.442], [0.409, 4.321, 13.388], [7.105, 10.442, 21.833], [7.408, 0.405, 13.628], [1.851, 2.707, 23.598], [5.355, 4.078, 22.123], [9.082, 6.577, 19.406], [1.052, 1.774, 17.778], [3.607, 6.662, 23.226], [5.368, 8.966, 19.88], [1.854, 4.077, 22.125], [5.215, 10.199, 17.806], [8.854, 9.328, 22.126], [3.874, 0.718, 18.906], [5.357, 5.517, 23.649], [0.141, 2.612, 19.407], [1.942, 10.412, 18.492], [7.103, 7.916, 21.641], [0.107, 6.664, 23.226], [0.102, 7.916, 21.641], [8.854, 7.958, 23.599], [5.398, 6.395, 19.819], [0.753, 7.126, 15.44], [5.356, 0.267, 23.648], [0.055, 7.93, 19.529], [3.548, 3.494, 17.934], [9.081, 1.35, 19.636], [8.724, 3.914, 19.832], [1.852, 7.957, 23.601], [3.86, 6.113, 17.904], [1.854, 9.328, 22.127], [7.106, 6.663, 23.225], [3.599, 7.916, 21.642], [8.622, 4.666, 16.555], [0.105, 1.414, 23.223], [0.104, 10.441, 21.835], [1.979, 5.046, 18.064], [5.366, 3.521, 19.913], [1.699, 1.313, 20.054], [1.684, 6.668, 19.179], [0.101, 2.665, 21.639], [2.942, 2.756, 15.486], [0.095, 4.38, 18.228], [7.312, 2.363, 19.566], [7.086, 7.655, 19.478], [8.854, 0.266, 23.649], [3.598, 2.665, 21.64], [5.466, 4.899, 18.33], [0.106, 5.192, 21.836], [1.855, 0.266, 23.65], [1.918, 9.02, 20.063], [5.352, 2.708, 23.594], [1.934, 3.899, 19.958], [3.678, 7.62, 19.481], [1.857, 5.515, 23.65], [3.605, 1.414, 23.224], [8.852, 2.708, 23.595], [3.605, 5.192, 21.836], [5.352, 7.958, 23.597], [8.855, 4.079, 22.123], [8.022, 6.328, 13.014], [7.105, 1.415, 23.222], [3.604, 10.441, 21.836], [6.718, 0.685, 18.75], [7.144, 6.009, 18.062], [5.354, 9.329, 22.125], [3.381, 2.425, 19.679], [7.1, 2.668, 21.638], [6.954, 3.312, 17.772], [9.804, 7.208, 12.461], [8.856, 5.517, 23.649], [8.726, 9.026, 19.966], [7.106, 5.194, 21.833], [0.168, 9.435, 18.208], [8.038, 8.802, 14.976], [1.013, 1.775, 15.54], [7.655, 2.744, 14.929], [7.724, 6.905, 16.018], [2.702, 5.14, 10.844], [3.517, 8.919, 18.017], [9.038, 9.72, 13.866], [2.566, 9.678, 12.065], [4.019, 6.072, 15.315], [0.288, 5.919, 13.855], [2.617, 8.008, 15.312], [9.879, 7.209, 16.751], [1.834, 5.586, 16.156], [2.776, 10.334, 14.035], [8.675, 10.361, 18.02], [5.053, 1.559, 16.753], [6.025, 9.233, 14.213], [8.936, 5.121, 18.368], [5.801, 7.21, 15.126], [2.03, 10.368, 16.421]]}, "notes_on_the_results": {"known_limit": "Where our DFT code holds a lanthanide's 4f shell in the core, it uses pslibrary's PAW files with an added f projector. That projector was set by agreement with VASP, so a repeat in VASP isn't wholly independent. "}, "run_times": ["melt and quench of 2 cells with the learned potential PET-MAD, 64 runs (164 atoms): 2,226 to 5,604 s each on 4 vCPUs (AMD EPYC, Intel Xeon).", "r²SCAN relaxation in our DFT code, 128 runs (164 atoms): 126 to 999 s each on 16 vCPUs (AMD EPYC, Intel Xeon).", "HSE06 single point in our DFT code, 4 runs (164 atoms): 630 to 1,630 s each on 16 vCPUs (AMD EPYC, Intel Xeon)."]}